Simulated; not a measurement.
{"formula": "Sr2Ni(SeO3)2Cl2", "space_group": "P2_1/c", "property": "refractive index and optical absorption", "method": {"name": "r²SCAN+U by independent particles, moved to HSE06's gap, without excitons, local fields, phonons or spin–orbit coupling", "program": "dft", "known_error": "We have no test on magnets, and in our tests on 54 other crystals with direct gaps over 1.2 eV, it missed the refractive index measured below the gap by 3% on average."}, "notes": ["In a magnet one shift for all transitions is crude, and those within an ion's own shell, which colour many such crystals, are missing.", "The onsets share the error of HSE06's gap. In our tests on 44 magnetic insulators of 3d metals, HSE06 missed the measured gap, mostly an edge of absorption, by 0.7 eV on average, and was usually too wide.", "The remaining notes are on the crystal's structure and ground state.", "In our tests on oxides of divalent Mn or Ni, the gap in r²SCAN with a U was mostly too narrow, by up to 1.8 eV.", "r²SCAN+U can choose the wrong magnetic order, or give one to a crystal that really has none."], "structure": {"cell": {"a": 5.351, "b": 6.466, "c": 13.082, "beta": 111.37}, "sites": [["Sr", "4e", 0.2832, 0.2013, 0.7667], ["Ni", "2a", 0, 0, 0], ["Se", "4e", 0.4212, 0.74, 0.927], ["Cl", "4e", 0.0622, 0.6773, 0.1041], ["O", "4e", 0.1244, 0.6249, 0.3797], ["O", "4e", 0.3835, 0.0778, 0.1056], ["O", "4e", 0.3812, 0.5722, 0.8246]], "relaxed_in": "r²SCAN+U (U = 2.4 eV on Ni)", "starting_structure": "a calculated one from the Materials Project"}, "values": {"refractive_index_at_long_wavelengths": 1.84, "electronic_permittivity": 3.39, "refractive_index_at_589_nm": 1.87, "refractive_index_at_589_nm_by_polarisation": {"perpendicular to the ab plane": 1.81, "along a": 1.9, "along b": 1.9}, "birefringence_at_long_wavelengths": 0.082, "birefringence_at_589_nm": 0.088, "abbe_number": 42, "onset_of_direct_absorption_at_1_per_μm_eV": 5.25, "onset_above_band_gap_eV": 0.25, "onset_of_direct_absorption_at_10_per_μm_eV": 6.16, "direct_absorption_at_589_nm_per_μm": 0, "efficiency_of_an_ideal_solar_cell_0.5_μm_thick_by_direct_absorption_percent": 0.0}, "ground_state": {"method": "r²SCAN+U", "program": "dft", "energy_above_hull_meV_per_atom": 0, "magnetic_order": "antiferromagnetic"}, "notes_on_the_results": {"notes": ["Every transition is moved up by 1.11 eV, which makes the least direct gap 5.00 eV, as in HSE06. That is also its band gap.", "The transition across r²SCAN+U's least direct gap is weak: its Kane energy 2|p|²/m is 0.01 eV, as a mean over polarisations. That is summed over the 2 transitions within about 0.03 eV of the lowest. The first transition at that point whose mean Kane energy is 1 eV or more lies 1.27 eV higher.", "Some polarisation reaches 1 per μm at 5.23 eV, and at 5.55 eV all of them do, a spread of 0.31 eV. The first polarisation lies along b and the last at 16° from c, 90° apart. In between, the strongest absorption falls back to 1.5 per μm, at 5.49 eV.", "Up to 12 eV, the mean ε₂, smoothed by 0.1 eV, has a peak of 3.7 at 7.5 eV."]}, "run_times": {"this_property": ["HSE06 single point with band energies (52 atoms, 9 k-points, bands at 10 k-points, spin-polarised): 3.2 min on 32 vCPUs (AMD EPYC).", "r²SCAN+U single point with independent-particle optics, 2 runs (52 atoms, 48 k-points, spin-polarised): 3.1 min (1 k-point for the optics, 155 empty bands) and 2.1 h (231 empty bands, k·p interpolation between the k-points) on 16 vCPUs (AMD EPYC).", "Together these used 35 vCPU-hours."]}}